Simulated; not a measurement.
{"formula": "AuInTe2", "space_group": "P-1", "property": "band gap", "method": {"name": "HSE06, without phonons or spin–orbit coupling, but for the values that name the coupling", "program": "dft", "known_error": "In our tests on 27 semiconductors to which it gave under 1 eV, HSE06 missed the measured gap by 0.2 eV on average."}, "notes": ["HSE06's band edges were sought on its k-mesh, at points where the ground state's bands lie at or near their edges, and where its own levels pointed to a narrower gap. So a place that symmetry doesn't fix is usually taken from those bands, and is only rough.", "The change that spin–orbit coupling makes to the gap is from HSE06 made self-consistent with it.", "In our tests on 16 gaps under 4 eV, HSE06 with the coupling was 0.2 eV narrower than measured on average, and it can be 1 eV narrower in an ionic crystal.", "Coordinates of k are in the reciprocal axes of the conventional cell."], "caution": "The crystal's structure or ground state is in some doubt; see the notes after the results.", "values": {"band_gap_eV": 0.74, "gap_type": "indirect", "valence_top_at": "near k = (0.06, −0.13, 0.19)", "conduction_bottom_at": "zone-boundary point k = (0, 0.5, 0)", "least_direct_gap_eV": 1.19, "least_direct_gap_at": "near k = (0.05, 0.09, −0.1)", "band_gap_with_spin_orbit_eV": 0.67, "least_direct_gap_with_spin_orbit_eV": 1.13}, "structure": {"cell": {"a": 4.494, "b": 6.883, "c": 8.62, "alpha": 88.85, "beta": 106.81, "gamma": 94.26}, "sites": [["Au", "2i", 0.2211, 0.4512, 0.2214], ["In", "2i", 0.4376, 0.1717, 0.8042], ["Te", "2i", 0.1592, 0.756, 0.3915], ["Te", "2i", 0.3716, 0.7519, 0.8589]], "relaxed_in": "r²SCAN+rVV10", "starting_structure": "a calculated one from the Alexandria database"}, "ground_state": {"method": "r²SCAN+rVV10", "program": "dft", "energy_above_hull_meV_per_atom": 44, "band_gap_eV": 0.43, "band_gap_with_spin_orbit_eV": 0.4, "magnetic_order": "none"}, "notes_on_the_results": {"notes": ["The remaining notes are on the crystal's structure and ground state.", "Another structure of this formula, one from OQMD in space group I-42m, lies 36 meV per atom below the crystal."]}, "run_times": {"this_property": ["HSE06 single point with band energies, 2 runs (8 atoms): 12 s (16 k-points, bands at 2 k-points) and 43 s (72 k-points, bands at 6 k-points) on 16 vCPUs.", "HSE06+SOC single point with band energies (8 atoms, 16 k-points, bands at 2 k-points): 1.9 min on 16 vCPUs (Intel Xeon).", "Together these used 46 vCPU-minutes."]}}